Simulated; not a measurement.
{"formula": "AgAlGe2O6", "space_group": "C2/c", "property": "point defect", "of": {"defect": "Mn on Al's site"}, "method": {"name": "DD-RSH-CAM supercell at one k-point, with the atoms held where r²SCAN left them after a search in PBEsol, and corrected for its size", "program": "VASP 6.6.1, with our DFT code for the band gap and the permittivities, and pydefect 0.10.1 for the correction", "known_error": "Only four levels of V to Ni in semiconductors were checked, which were 0.5 eV from measured ones on average and up to 1.2."}, "notes": ["Charges from +4 to −2 were calculated, in a supercell of 80 atoms whose images lie 10.2 Å apart. There, at one mean-value k-point, away from Γ, VASP relaxed 41 defect structures with PBEsol, and then, with r²SCAN, the best at each charge that the defect held. A relaxation stops, often at its first step in the second functional, once it is predicted to gain under 4 meV more in the first or 8 meV in the second, and that gain is counted. One that runs out of steps may have up to 50 meV left. The size correction (after Kumagai and Oba) uses a static permittivity of 6.1 to 8.9 by axis.", "Where Mn has a partly filled d or f shell, its levels are less sure, since its structures and spins come from semilocal functionals, and a hybrid too can misplace such a shell.", "Only the nearest neighbours are listed, so longer bonds may be left out.", "In our tests on nine oxides of Zn, Cd or main-group metals, DD-RSH-CAM's gap was always wider than the measured one, by 0.7 eV on average. So this gap may be too wide, and levels may lie nearer one edge or both than is given.", "The remaining notes are on the crystal's structure and ground state.", "r²SCAN puts Cu's and Ag's filled d levels too high, so such a compound's gap is typically 0.8 to 1.5 eV too narrow, and can close."], "caution": "Some of these results are doubtful; see the notes after them.", "structure": {"cell": {"a": 9.997, "b": 10.932, "c": 5.432, "beta": 112.04}, "sites": [["Ag", "4e", 0, 0.0978, 0.25], ["Al", "4e", 0, 0.7855, 0.25], ["Ge", "8f", 0.1907, 0.417, 0.1875], ["O", "8f", 0.0928, 0.2894, 0.045], ["O", "8f", 0.1233, 0.1125, 0.6932], ["O", "8f", 0.1537, 0.4577, 0.4688]], "relaxed_in": "r²SCAN", "starting_structure": "a calculated one from the Alexandria database"}, "values": {"host_band_gap_eV": 5.53, "stable_charges": null, "transition_levels": [{"charges": "+4/0", "above_valence_band_eV": null, "below_conduction_band_eV": null}, {"charges": "0/-1", "above_valence_band_eV": null, "below_conduction_band_eV": null}]}, "ground_state": {"method": "r²SCAN", "program": "our DFT code", "energy_above_hull_meV_per_atom": 75, "magnetic_order": "none"}, "notes_on_the_results": {"notes": ["VASP then ran DD-RSH-CAM on eight of the defect's structures and on the perfect cell, with the atoms held. Those are the states that were stable in r²SCAN or might become so, with any other spin that lay lowest in PBEsol but that neither of the two could hold, and the hybrid hasn't tested any other charge. The valence-band top is the perfect cell's highest level, moved by r²SCAN's step from its k-point to the true top, and the gap of 5.5 eV is DD-RSH-CAM's by our DFT code. DD-RSH-CAM's share of exact exchange falls from 100% at short range to 32% at long range, which is the inverse of the crystal's electronic permittivity, and is half way between at 0.4 Å.", "As the Fermi level rises through the gap, the defect's charge seems to go from +4 to 0, then −1. (+4/0) isn't settled: at a charge of +3, a further electron may well be held like the one before it, but this method can't show by how much. Whatever that state's energy, the charges +4 and +2 cross 0.53 eV above the valence-band top and 5.00 eV below the conduction-band bottom. The charge of 0 may not be stable at all, since the state at a charge of +3 may lie lower. (0/−1) isn't settled, and came out 2.66 eV above the valence-band top and 2.87 eV below the conduction-band bottom.", "Counting from the valence-band top, the study from r²SCAN's energies, in HSE06's gap of 3.2 eV, has (+1/0) at 0.72 eV; (0/−1) at 1.97 eV. That puts (+1/0) 2.52 eV and (0/−1) 1.27 eV below HSE06's conduction-band bottom.", "At a charge of +4, with four unpaired electrons and 48% of the atoms' spin on one Mn, it has 4 O at 1.71 to 1.73 Å, where Al had 4 O at 1.73 to 1.77 Å. At a charge of 0, with four unpaired electrons and 97% of the atoms' spin on one Mn, it has 4 O at 1.81 to 1.92 Å, where Al had 4 O at 1.73 to 1.77 Å. At a charge of −1, with five unpaired electrons and 97% of the atoms' spin on one Mn, it has 4 O at 1.94 to 2.06 Å, where Al had 4 O at 1.73 to 1.77 Å.", "In DD-RSH-CAM some of the charge is in a band at a charge of −2, so that state is left out.", "At a charge of +4, DD-RSH-CAM leaves a force of 2.6 eV/Å, net of any in the perfect cell, on an atom, so that state might gain up to some tenths of an eV by relaxing.", "These further numbers aren't settled. By DD-RSH-CAM's own states, at +4, +2, +1, 0, −1 and −2, (+4/0) lies 0.41 eV above the valence-band top."]}, "run_times": {"this_property": ["Our DFT code, r²SCAN DFPT permittivity and Born charges with their ground state (20 atoms, 60 k-points, further k-points of its own for the field's response): 46 s on 16 vCPUs (AMD EPYC).", "Our DFT code, RPA@r²SCAN dielectric matrix at one q-point with its ground state (20 atoms, 2 k-points, 1,148 empty bands, 150 eV screening cutoff): 24 s on 16 vCPUs (AMD EPYC).", "Our DFT code, DD-RSH-CAM single point (20 atoms, 36 k-points): 79 s on 16 vCPUs (AMD EPYC).", "Our DFT code, DD-RSH-CAM's screened stand-in single point with band energies (20 atoms, 36 k-points, bands at 1 k-point): 97 s on 16 vCPUs (AMD EPYC).", "Our DFT code, r²SCAN single point (20 atoms, 36 k-points): 11 s on 4 vCPUs (AMD EPYC).", "Our DFT code, HSE06 single point with band energies (20 atoms, 36 k-points, bands at 1 k-point): 84 s on 16 vCPUs (AMD EPYC).", "Our DFT code, r²SCAN single point with band energies (20 atoms, 75 k-points, bands at 4 k-points): 15 s on 4 vCPUs (AMD EPYC).", "Our DFT code, r²SCAN DFPT Γ-point phonons, permittivity and Born charges with their ground state (20 atoms, 60 k-points, further k-points of its own for the field's response): 91 s on 16 vCPUs (AMD EPYC).", "pydefect, finite-size charge corrections, 50 runs: 2 to 3 s each on 4 vCPUs, summing to 2.1 min.", "Its runs, timed or not, include those on the perfect crystal, and the semilocal search for the defect's structures."]}}